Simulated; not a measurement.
{"formula": "Zn2Co3O8", "space_group": "P-1", "property": "band gap and magnetic moments under pressure", "method": {"name": "r²SCAN+U (U = 2.3 eV on Co), from cells of slightly less and more volume with the shape and atoms relaxed, at 0 K", "program": "dft", "known_error": "In our tests of r²SCAN on nine mostly stiff crystals without moments, the gap's dE/d ln V was on average 1.0 eV from the measured one and its dE/dP 7 meV per GPa, though a soft crystal's error per GPa can be many times that, and those tests say nothing of a magnet's slopes."}, "notes": ["The remaining notes are on the crystal's structure and ground state.", "In our tests on oxides, the gap in r²SCAN with a U missed measured ones by 0.5 eV on average, and was about as often too wide as too narrow.", "r²SCAN+U can choose the wrong magnetic order, or give one to a crystal that really has none.", "With a U, an order of the d orbitals can distort a crystal far more than it really does."], "caution": "Some of these results are doubtful; see the notes after them.", "structure": {"cell": {"a": 4.837, "b": 5.535, "c": 5.595, "alpha": 60.89, "beta": 89.37, "gamma": 78}, "sites": [["Zn", "2i", 0.1163, 0.5798, 0.705], ["Co", "1a", 0, 0, 0], ["Co", "2i", 0.4946, 0.999, 0.2539], ["O", "2i", 0.1271, 0.2226, 0.6646], ["O", "2i", 0.1298, 0.2249, 0.1171], ["O", "2i", 0.3814, 0.797, 0.0938], ["O", "2i", 0.4095, 0.7898, 0.5938]], "relaxed_in": "r²SCAN+U (U = 2.3 eV on Co)", "starting_structure": "a calculated one from the Materials Project"}, "values": {"gap_slope_with_pressure_meV_per_GPa": -6.9, "gap_slope_with_log_volume_eV": 1.13, "least_direct_gap_slope_with_log_volume_eV": 0.89, "log_moment_slope_with_log_volume": 0.84, "hydrostatic_bulk_modulus_GPa": 164}, "ground_state": {"method": "r²SCAN+U", "program": "dft", "energy_above_hull_meV_per_atom": 148, "band_gap_eV": 1.07, "magnetic_order": "antiferromagnetic"}, "notes_on_the_results": {"notes": ["With 2% less and more volume (steps of 0.02 in ln V), and the shape and atoms relaxed, in the same magnetic order, the pressure changes by +3.43 and −3.13 GPa, which is a bulk modulus of 164 GPa. Each 1% of volume changes a by 0.31%, b by 0.32% and c by 0.29%, and the angles too.", "The r²SCAN+U gap changes by −26 meV when squeezed and by +19 meV when stretched, so dE/d ln V is 1.13 eV and dE/dP is −6.9 meV per GPa.", "The least direct gap changes by −19 meV when squeezed and by +16 meV when stretched, so its dE/d ln V is 0.89 eV and its dE/dP is −5.4 meV per GPa.", "The integral of the spin density's size, which is 0.29 μB per atom, changes by −1.60% when squeezed and by +1.76% when stretched, so d ln m/d ln V is 0.84.", "A slope of under 1 eV in the volume is within the method's error, so even its sign is unsure.", "The remaining notes are on the crystal's structure and ground state.", "The crystal's relaxation began in space group C2/m with 13 atoms in the primitive cell, and didn't keep that symmetry.", "Another structure of this formula, one from the Materials Project in space group P6_3mc, lies 35 meV per atom below the crystal."]}, "run_times": {"this_property": ["r²SCAN+U relaxation in a fixed cell, 11 runs (26 atoms, 168 k-points, spin-polarised): from 41 s (2 steps) to 3.4 min (6 steps) on 16 vCPUs, summing to 19 min.", "r²SCAN+U single point with band energies, 3 runs (26 atoms, 168 k-points, spin-polarised): from 42 s to 48 s (both of those: bands at 99 k-points) on 16 vCPUs, summing to 2.3 min.", "Together these used 5.6 vCPU-hours."]}}